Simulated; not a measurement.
{"formula": "Ag2HgSnSe4", "space_group": "Pmn2_1", "property": "point defect", "of": {"defect": "F on Se's site", "site": ["Se", "4b", 0.2554, 0.1562, 0.3665]}, "method": {"name": "r²SCAN+rVV10 supercell at one k-point, searched from several starting structures in PBEsol, corrected for its size, and set against HSE06's band edges, with the energies of the states that are stable or nearly so from a larger supercell of 96 atoms", "program": "VASP 6.6.1, with our DFT code for the band edges and the permittivity, and pydefect 0.10.1 for the correction", "known_error": "Twenty donors' levels were 0.15 eV from measured ones on average, but the seven deeper than 0.1 eV were 0.4 off and the worst 1.4; formation energies were 0.5 eV off for Schottky and Frenkel pairs, nearly all in halides, and a like calculation of neutral oxygen vacancies was 0.8 eV off; those tests had no larger supercell and no host whose gap r²SCAN closes."}, "notes": ["F₂ is taken as no richer than at 1000 K and 1 bar, and all else is at 0 K.", "The remaining notes are on the crystal's structure and ground state.", "r²SCAN+rVV10 puts Cu's and Ag's filled d levels too high, so such a compound's gap is typically 0.6 to 1.1 eV too narrow, and can close."], "caution": "Some of these results are doubtful; see the notes after them.", "structure": {"cell": {"a": 8.386, "b": 7.45, "c": 7.073}, "sites": [["Ag", "4b", 0.2438, 0.1794, 0], ["Hg", "2a", 0, 0.3518, 0.4695], ["Sn", "2a", 0, 0.6678, 0.9791], ["Se", "2a", 0, 0.3489, 0.8529], ["Se", "2a", 0, 0.6828, 0.3408], ["Se", "4b", 0.2554, 0.1562, 0.3665]], "relaxed_in": "r²SCAN+rVV10", "starting_structure": "a measured one from the Crystallography Open Database"}, "values": {"host_band_gap_eV": 0.43, "stable_charges": [1, 0], "transition_levels": [{"charges": "+1/0", "above_valence_band_eV": 0.43, "below_conduction_band_eV": 0.01, "kind": "shallow donor"}], "formation_energy_with_fermi_level_at_valence_band_top_eV": {"+1": 0.7, "0": 1.13, "-1": 2.21}, "formation_energy_with_fermi_level_in_mid_gap_eV": 0.92, "growth_for_these_energies": {"favours_the_defect": "most", "chemical_potentials_from_elements_at_0_K_eV": {"F": -3.24, "Se": -0.19}, "in_equilibrium_with": ["the phases into which the crystal would decompose, in its place", "solid SnSe₂ from the Materials Project", "solid Ag₈SnSe₆ from the Materials Project", "solid Sn₃F₈ from the Materials Project", "solid AgSnSe₂ from the Materials Project"]}}, "ground_state": {"method": "r²SCAN+rVV10", "program": "our DFT code", "energy_above_hull_meV_per_atom": 14, "magnetic_order": "none"}, "notes_on_the_results": {"notes": ["Charges from +1 to −1 were calculated, in a supercell of 48 atoms whose images lie 10.3 Å apart. There, at one mean-value k-point, away from Γ, VASP relaxed 46 defect structures with PBEsol, and then, with r²SCAN+rVV10, the best at each charge that the defect held. A relaxation stops, often at its first step in the second functional, once it is predicted to gain under 4 meV more in the first or 8 meV in the second, and that gain is counted. One that runs out of steps may have up to 50 meV left. The size correction (after Kumagai and Oba) uses a static permittivity taken as 12.4 to 16.6 by axis. In our DFT code's perturbation theory with r²SCAN a polar vibration is too near zero in frequency to fix the permittivity, and that vibration is taken as real and very soft. That functional gives this crystal next to no gap, so the permittivity is a rough one, from a coarse k-mesh that avoids the points of high symmetry. Each of three sites of Se had its own search through the charges. The numbers here are for the site Se3, on which the defect costs least in r²SCAN+rVV10, to within 0.05 eV, at a charge of +1.", "Aligned by the mean electrostatic potential, HSE06's valence-band top lies 0.30 eV below r²SCAN+rVV10's, and its conduction-band bottom 0.10 eV above r²SCAN+rVV10's, whose gap is 0.03 eV with the supercell's settings. Since its bands meet or nearly do, r²SCAN+rVV10's edges needn't be the same states as HSE06's, so whatever rests on them is rough. Spin–orbit coupling is left out, and may narrow that gap by up to a few tenths of an eV. Unless it is said below, a deep level stays put while those edges move, so its depth changes by that edge's shift.", "With r²SCAN+rVV10, VASP also relaxed the states that are stable or nearly so in a larger supercell, of 96 atoms whose images lie 13.3 Å apart, and corrected them likewise. That changed their energies by +0.02 eV at +1. The results include those changes, while the structures and any other state's energy are the first cell's. Counting from the valence-band top, the first cell alone gave (+1/0) shallow, under 0.01 eV from the conduction-band bottom by a hydrogen-like model.", "The level (+1/0) is shallow: no deeper state of its electron was found by a search that began in PBEsol, and a hydrogen-like model with a calculated band mass of 0.096 free-electron masses binds it by under 0.01 eV. No negative state was found to be stable in the gap (though the crossing (+1/−1) lies only 0.32 eV inside the conduction band).", "At a charge of +1, it has 1 Sn at 1.99 Å, where Se had 1 Sn at 2.56 Å, 2 Ag at 2.60 to 2.67 Å and 1 Hg at 2.69 Å (of which 2 Ag are now 3.07 to 3.44 Å away and 1 Hg is now 3.70 Å away), and lies 0.7 Å off the site.", "At a charge of −1 it or the atoms near it can rearrange, but the best such structure that was found misses being stable by 0.64 eV where it comes nearest: it has 1 Sn at 2.17 Å, 1 Ag at 2.48 Å and 1 Hg at 2.60 Å, where Se had 1 Sn at 2.56 Å, 2 Ag at 2.60 to 2.67 Å and 1 Hg at 2.69 Å (of which 1 Ag is now 3.49 Å away), and lies 1.1 Å off the site, and one Sn atom has moved 1.0 Å towards the defect's site.", "These energies put the crystal 14 meV per atom above its competing phases of other formulas, which is within the functional's error, so it is taken as level with them, which narrows the chemical potentials' range or fixes them.", "The levels on the other sites are only for information, and are from r²SCAN+rVV10's energies in the first supercell, counted from HSE06's valence-band top. On Se1 it costs 0.09 eV more in mid-gap, and has (+1/0) shallow, under 0.01 eV from the conduction-band bottom by a hydrogen-like model. On Se2 it costs 0.13 eV more in mid-gap, and has (+1/0) shallow, under 0.01 eV from the conduction-band bottom by a hydrogen-like model.", "With so narrow a gap in r²SCAN the bands are far from parabolic, so the band mass is rough, and so is a shallow level's depth. Only the nearest neighbours are listed, so longer bonds may be left out. An element's sites are numbered in the order in which the structure lists them."]}, "run_times": {"this_property": ["Our DFT code, r²SCAN single point, 2 runs (16 atoms): 23 s (24 k-points) and 72 s (200 k-points) on 4 vCPUs (Intel Xeon).", "Our DFT code, r²SCAN single point with band energies (16 atoms, 120 k-points, bands at 127 k-points): 4 s on one H100 GPU.", "Our DFT code, r²SCAN single point with band energies, 2 runs (16 atoms, 120 k-points): 14 s (bands at 20 k-points) and 31 s (bands at 18 k-points) on 16 vCPUs.", "Our DFT code, r²SCAN single point with band energies (16 atoms, 54 k-points, bands at 4 k-points): 40 s on 4 vCPUs (Intel Xeon).", "Our DFT code, HSE06 single point with band energies, 2 runs (16 atoms, 36 k-points): 3.4 min (bands at 4 k-points) and 12 min (bands at 3 k-points) on 16 vCPUs (AMD EPYC).", "Our DFT code, HSE06 single point (16 atoms, 36 k-points): 9.7 min on 16 vCPUs (Intel Xeon).", "Our DFT code, r²SCAN DFPT permittivity and Born charges with their ground state (16 atoms, 3×3×3 k-mesh): 6.3 min on 16 vCPUs (AMD EPYC).", "Our DFT code, r²SCAN DFPT Γ-point phonons with their ground state (16 atoms, 3×3×3 k-mesh): 76 min on 16 vCPUs (AMD EPYC).", "pydefect, finite-size charge corrections, 46 runs: 2 to 3 s each on 4 vCPUs (AMD EPYC), summing to 1.7 min.", "Its runs, timed or not, include those on the perfect crystal, and any on an element, but not those behind its hull of competing phases."]}}